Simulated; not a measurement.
{"formula": "Mg3Cu4Ga2", "space_group": "C2/m", "property": "Bader charges", "method": {"name": "r²SCAN, with Bader's analysis of the density", "program": "our DFT code", "known_error": "In our tests on over 100 crystals, our DFT code's and VASP's mean charges of an element differed by 0.01 e in the median, and by about 0.3 e at most, in perchlorates, where our DFT code's match a calculation with all the electrons."}, "notes": ["Sites are numbered by element in the order of the structure's list, and are given only where an element's atoms differ by 0.05 e or more.", "A Bader charge is not an oxidation state: in a salt it's usually smaller, and in an alloy it also counts how the atoms share the space.", "Our own script averages the atoms' charges, and gives any maximum of the density on a bond between two like atoms of a non-metal or metalloid to those atoms.", "Electrons between the atoms, as in an electride, count as an atom's unless the density has a maximum there."], "structure": {"cell": {"a": 9.109, "b": 4.13, "c": 7.728, "beta": 98.85}, "sites": [["Mg", "2a", 0, 0, 0], ["Mg", "4i", 0.3859, 0, 0.6144], ["Cu", "4i", 0.0922, 0, 0.6296], ["Cu", "4i", 0.2737, 0, 0.9166], ["Ga", "4i", 0.2993, 0, 0.2372]], "relaxed_in": "r²SCAN", "starting_structure": "a calculated one from the Alexandria database"}, "values": {"mean_charges_e": {"Mg": 1.56, "Cu": -0.92, "Ga": -0.5}, "charges_of_unlike_sites_e": {"Cu1": -1.02, "Cu2": -0.83}, "mean_basin_volumes_Å3": {"Mg": 6.7, "Cu": 20.4, "Ga": 20.9}}, "ground_state": {"method": "r²SCAN", "program": "our DFT code", "energy_above_hull_meV_per_atom": 94, "magnetic_order": "none"}, "run_times": {"this_property": ["Our DFT code, r²SCAN single point with Bader charges (9 atoms, 675 k-points): 15 s on 16 vCPUs (AMD EPYC)."]}}